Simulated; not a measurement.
{"formula": "C15H10F3NO2", "space_group": "P2_1", "property": "electric field gradients and quadrupole couplings", "method": {"name": "r²SCAN+rVV10", "program": "dft", "known_error": "In our tests on 74 crystals, 83 quadrupole couplings of various elements lay typically 10% from the measured ones, and within 25% four times in five, though small ones can be far off."}, "notes": ["The gradients are for atoms at rest. Vzz is the tensor's principal value of largest size. A coupling is the size of eQVzz/h, for the isotope's tabulated quadrupole moment Q (Stone, IAEA, INDC(NDS)-0833, 2021). A site's number counts its element's sites in the structure's order.", "Our tests had no ²H, and no ¹⁴N in a molecule. Where water or a CH₃, NH₃ or NH₄ group turns, a measured coupling is an average, and can be far smaller.", "The remaining notes are on the crystal's structure and ground state.", "In a crystal of molecules, the gap in r²SCAN+rVV10 was typically 35 to 45% narrower than by G₀W₀ in our tests."], "caution": "Some of these results are doubtful; see the notes after them.", "structure": {"cell": {"a": 8.556, "b": 5.58, "c": 12.506, "beta": 99.79}, "sites": [["C", "2a", 0.017, 0, 0.0975], ["C", "2a", 0.0315, 0.5358, 0.2819], ["C", "2a", 0.0289, 0.6865, 0.8398], ["C", "2a", 0.0839, 0.3426, 0.2184], ["C", "2a", 0.071, 0.4021, 0.5946], ["C", "2a", 0.0874, 0.8897, 0.3939], ["C", "2a", 0.1381, 0.7039, 0.3358], ["C", "2a", 0.1322, 0.0607, 0.7131], ["C", "2a", 0.1753, 0.9664, 0.0923], ["C", "2a", 0.1821, 0.2378, 0.6449], ["C", "2a", 0.1977, 0.7187, 0.8396], ["C", "2a", 0.2443, 0.3022, 0.2129], ["C", "2a", 0.2892, 0.1185, 0.1504], ["C", "2a", 0.3453, 0.2531, 0.6139], ["C", "2a", 0.4515, 0.0722, 0.8901], ["H", "2a", 0.0742, 0.3848, 0.9463], ["H", "2a", 0.109, 0.5402, 0.5439], ["H", "2a", 0.1708, 1.0226, 0.4317], ["H", "2a", 0.211, 0.821, 0.0443], ["H", "2a", 0.2626, 0.6912, 0.3303], ["H", "2a", 0.3363, 0.4119, 0.2589], ["H", "2a", 0.3805, 0.2315, 0.8977], ["H", "2a", 0.4141, 0.0939, 0.1473], ["H", "2a", 0.4499, 0.947, 0.9566], ["H", "2a", 0.4267, 0.6216, 0.1135], ["O", "2a", 0.3027, 0.5985, 0.8935], ["O", "2a", 0.3962, 0.9552, 0.7874], ["N", "2a", 0.2366, 0.9072, 0.777], ["F", "2a", 0.3409, 0.3913, 0.5246], ["F", "2a", 0.3997, 0.0384, 0.5874], ["F", "2a", 0.4573, 0.3529, 0.6898]], "relaxed_in": "r²SCAN+rVV10", "starting_structure": "a measured one from the Crystallography Open Database"}, "values": {"sites": {"C1": {"Vzz_1e21_V_per_m2": 3.32, "asymmetry": 0.18}, "C2": {"Vzz_1e21_V_per_m2": 1.85, "asymmetry": 0.56}, "C3": {"Vzz_1e21_V_per_m2": 1.97, "asymmetry": 0.61}, "C4": {"Vzz_1e21_V_per_m2": 2.83, "asymmetry": 0.33}, "C5": {"Vzz_1e21_V_per_m2": 3.33, "asymmetry": 0.26}, "C6": {"Vzz_1e21_V_per_m2": 2.74, "asymmetry": 0.09}, "C7": {"Vzz_1e21_V_per_m2": 3.24, "asymmetry": 0.22}, "C8": {"Vzz_1e21_V_per_m2": -2.57, "asymmetry": 0.14}, "C9": {"Vzz_1e21_V_per_m2": 3.12, "asymmetry": 0.08}, "C10": {"Vzz_1e21_V_per_m2": -1.33, "asymmetry": 0.18}, "C11": {"Vzz_1e21_V_per_m2": -2.9, "asymmetry": 0.88}, "C12": {"Vzz_1e21_V_per_m2": 2.87, "asymmetry": 0.2}, "C13": {"Vzz_1e21_V_per_m2": 3.7, "asymmetry": 0.07}, "C14": {"Vzz_1e21_V_per_m2": -3.74, "asymmetry": 0.07}, "C15": {"Vzz_1e21_V_per_m2": 5.1, "asymmetry": 0.09}, "H1": {"Vzz_1e21_V_per_m2": 2.83, "asymmetry": 0.04, "isotope": "2H", "quadrupole_coupling_size_MHz": 0.196, "highest_NQR_line_MHz": 0.149}, "H2": {"Vzz_1e21_V_per_m2": 2.83, "asymmetry": 0.06, "isotope": "2H", "quadrupole_coupling_size_MHz": 0.196, "highest_NQR_line_MHz": 0.15}, "H3": {"Vzz_1e21_V_per_m2": 2.93, "asymmetry": 0.06, "isotope": "2H", "quadrupole_coupling_size_MHz": 0.203, "highest_NQR_line_MHz": 0.155}, "H4": {"Vzz_1e21_V_per_m2": 2.84, "asymmetry": 0.06, "isotope": "2H", "quadrupole_coupling_size_MHz": 0.196, "highest_NQR_line_MHz": 0.15}, "H5": {"Vzz_1e21_V_per_m2": 2.89, "asymmetry": 0.07, "isotope": "2H", "quadrupole_coupling_size_MHz": 0.2, "highest_NQR_line_MHz": 0.153}, "H6": {"Vzz_1e21_V_per_m2": 2.88, "asymmetry": 0.07, "isotope": "2H", "quadrupole_coupling_size_MHz": 0.199, "highest_NQR_line_MHz": 0.152}, "H7": {"Vzz_1e21_V_per_m2": 2.59, "asymmetry": 0.11, "isotope": "2H", "quadrupole_coupling_size_MHz": 0.179, "highest_NQR_line_MHz": 0.139}, "H8": {"Vzz_1e21_V_per_m2": 2.74, "asymmetry": 0.05, "isotope": "2H", "quadrupole_coupling_size_MHz": 0.189, "highest_NQR_line_MHz": 0.144}, "H9": {"Vzz_1e21_V_per_m2": 2.78, "asymmetry": 0.06, "isotope": "2H", "quadrupole_coupling_size_MHz": 0.192, "highest_NQR_line_MHz": 0.147}, "H10": {"Vzz_1e21_V_per_m2": 2.83, "asymmetry": 0.1, "isotope": "2H", "quadrupole_coupling_size_MHz": 0.195, "highest_NQR_line_MHz": 0.151}, "O1": {"Vzz_1e21_V_per_m2": -14.8, "asymmetry": 0.29, "isotope": "17O", "quadrupole_coupling_size_MHz": 9.18, "highest_NQR_line_MHz": 2.71}, "O2": {"Vzz_1e21_V_per_m2": -25.1, "asymmetry": 0.99, "isotope": "17O", "quadrupole_coupling_size_MHz": 15.6, "highest_NQR_line_MHz": 4.12}, "N": {"Vzz_1e21_V_per_m2": -10.9, "asymmetry": 0.76, "Vzz_axis": "at 90° to its shortest bond (to O)", "isotope": "14N", "quadrupole_coupling_size_MHz": 5.4, "highest_NQR_line_MHz": 5.07}, "F1": {"Vzz_1e21_V_per_m2": 27.5, "asymmetry": 0.05}, "F2": {"Vzz_1e21_V_per_m2": 27.7, "asymmetry": 0.05}, "F3": {"Vzz_1e21_V_per_m2": 27.6, "asymmetry": 0.05}}}, "ground_state": {"method": "r²SCAN+rVV10", "program": "dft", "energy_above_hull_meV_per_atom": 326, "magnetic_order": "none"}, "notes_on_the_results": {"notes": ["By Löwdin's projections, N's p orbital along the axis of Vzz holds 1.56 electrons, and the two across it 1.08 each on average. These counts move charge from anions to cations, so they compare only between sites with like neighbours, and to about 0.03 electron. In our tests such counts followed large changes of a gradient, but not always those of about 10%.", "Where the asymmetry is near 1, Vzz's sign and axis say little."]}, "run_times": {"this_property": ["r²SCAN+rVV10 single point with electric field gradients (62 atoms, 72 k-points): 72 s on 16 vCPUs (AMD EPYC).", "r²SCAN+rVV10 single point (62 atoms, 72 k-points): 64 s on 16 vCPUs (Intel Xeon).", "Together these used 36 vCPU-minutes."]}}